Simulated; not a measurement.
{"formula": "Sr22Nb10O47", "space_group": "P1", "property": "spin–orbit splittings at the band edges", "method": {"name": "r²SCAN with spin–orbit coupling", "program": "dft", "known_error": "In our tests on 11 semiconductors with no atom heavier than tellurium, r²SCAN's split-off energies were typically 5% under the measured ones (in Carrier and Wei, arXiv:cond-mat/0403409), while its gaps are usually too narrow, and its spin splittings have had only one test against measurement (Sakano et al., arXiv:1205.3005)."}, "notes": ["The bands, and so the gap, were made self-consistent with spin–orbit coupling, with no atom moved.", "Coordinates of k are in the reciprocal axes of the conventional cell.", "The remaining notes are on the crystal's structure and ground state.", "In a wide-gap oxide of Ti, V, Nb, Ta, Mo or W, the gap in r²SCAN is typically 0 to 15% below the measured edge of absorption, by our tests."], "caution": "The crystal's structure or ground state is in some doubt; see the notes after the results.", "values": {"r²SCAN_gap_without_the_coupling_eV": 3.12, "r²SCAN_gap_with_the_coupling_eV": 3.12, "valence_top_at": "zone-boundary point k = (0.5, 0, −0.5)", "conduction_bottom_at": "zone-boundary point k = (−0.5, 0.5, 0.5)", "valence_spin_splitting_meV": 0, "valence_spin_splitting_coefficient_α_eV_Å": "under 0.05", "conduction_spin_splitting_meV": 0, "conduction_spin_splitting_coefficient_α_eV_Å": 0.06}, "structure": {"cell": {"a": 5.987, "b": 5.864, "c": 39.873, "alpha": 87.09, "beta": 91.97, "gamma": 119.08}, "sites": [["Sr", "1a", 0, 0, 0], ["Sr", "1a", -0.0042, 0.0919, 0.8378], ["Sr", "1a", 0.0775, 0.8989, 0.216], ["Sr", "1a", 0.123, 0.8574, 0.38], ["Sr", "1a", 0.2095, 0.7279, 0.761], ["Sr", "1a", 0.2004, 0.7557, 0.596], ["Sr", "1a", 0.3214, 0.7175, 0.9359], ["Sr", "1a", 0.3253, 0.7295, 0.8508], ["Sr", "1a", 0.46, 0.592, 0.1406], ["Sr", "1a", 0.4363, 0.5699, 0.2327], ["Sr", "1a", 0.4396, 0.5707, 0.3169], ["Sr", "1a", 0.5836, 0.4497, 0.5212], ["Sr", "1a", 0.557, 0.4261, 0.6139], ["Sr", "1a", 0.5588, 0.4318, 0.7005], ["Sr", "1a", 0.6489, 0.393, 0.8995], ["Sr", "1a", 0.6516, 0.3357, 0.9889], ["Sr", "1a", 0.7745, 0.2742, 0.0827], ["Sr", "1a", 0.7666, 0.244, 0.2799], ["Sr", "1a", 0.7747, 0.1932, 0.3693], ["Sr", "1a", 0.8986, 0.1312, 0.463], ["Sr", "1a", 0.877, 1.052, 0.7473], ["Sr", "1a", 0.8842, 0.0981, 0.6596], ["Nb", "1a", 0.1145, 0.8986, 0.1159], ["Nb", "1a", 0.1043, 0.9045, 0.2987], ["Nb", "1a", 0.2376, 0.7556, 0.4961], ["Nb", "1a", 0.2183, 0.7608, 0.6789], ["Nb", "1a", 0.3365, 0.7134, 0.034], ["Nb", "1a", 0.4599, 0.571, 0.4144], ["Nb", "1a", 0.5994, 0.3324, 0.7984], ["Nb", "1a", 0.8204, 0.2624, 0.1781], ["Nb", "1a", 0.943, 0.1193, 0.5587], ["Nb", "1a", 0.9878, 0.0526, 0.9188], ["O", "1a", 0.0133, 0.8571, 0.706], ["O", "1a", 0.0748, 0.7083, 0.1575], ["O", "1a", 0.0159, 0.5801, 0.3267], ["O", "1a", 0.1599, 0.3193, 0.1862], ["O", "1a", 0.0595, 0.368, 0.8883], ["O", "1a", 0.1041, 0.4633, 0.4166], ["O", "1a", 0.2481, 1.0781, 0.4935], ["O", "1a", 0.1988, 0.5673, 0.5378], ["O", "1a", 0.2827, 0.1772, 0.5666], ["O", "1a", 0.1595, 0.2079, 0.2677], ["O", "1a", 0.1461, 0.4485, 0.7092], ["O", "1a", 0.3255, 0.8292, 0.0879], ["O", "1a", 0.2044, 0.9692, 0.8886], ["O", "1a", 0.2349, 0.1227, 0.7838], ["O", "1a", 0.2972, 0.2692, 0.9462], ["O", "1a", 0.2726, 1.0542, 0.6464], ["O", "1a", 0.4487, 0.6858, 0.4682], ["O", "1a", 0.3255, 0.8563, 0.9917], ["O", "1a", 0.3224, 0.8303, 0.2671], ["O", "1a", 0.3534, 0.4131, 0.0263], ["O", "1a", 0.4192, 0.124, 0.3257], ["O", "1a", 0.4494, 0.7159, 0.3722], ["O", "1a", 0.4412, 0.6856, 0.6482], ["O", "1a", 0.5996, 0.2198, 0.1412], ["O", "1a", 0.5015, 0.421, 0.8372], ["O", "1a", 0.7318, 0.3896, 0.2137], ["O", "1a", 0.4763, 0.2711, 0.4062], ["O", "1a", 0.53, 0.9843, 0.7068], ["O", "1a", 0.7247, 1.0764, 0.5216], ["O", "1a", 0.5978, 0.9957, 0.7984], ["O", "1a", 0.6831, 0.9056, 0.1898], ["O", "1a", 0.8542, 0.2494, 0.594], ["O", "1a", 0.6775, 1.0052, 0.0364], ["O", "1a", 0.6843, 0.8498, 0.888], ["O", "1a", 0.7982, 0.7021, 0.0992], ["O", "1a", 0.6909, 0.5582, 0.7596], ["O", "1a", 0.8048, 0.7631, 0.5709], ["O", "1a", 0.7789, 0.1355, 0.9476], ["O", "1a", 0.8012, 0.862, 0.4169], ["O", "1a", 0.7904, 0.6911, 0.2709], ["O", "1a", 0.9207, 0.5594, 0.4796], ["O", "1a", 0.9048, 0.991, 0.3288], ["O", "1a", 0.8881, 0.7266, 0.9467], ["O", "1a", 0.9048, 0.5332, 0.6526], ["O", "1a", 0.981, 0.6064, 0.0363], ["O", "1a", 1.1222, 0.2199, 0.1134], ["O", "1a", 0.9676, 0.4753, 0.8102]], "relaxed_in": "r²SCAN", "starting_structure": "a calculated one from the Materials Project"}, "ground_state": {"method": "r²SCAN", "program": "dft", "energy_above_hull_meV_per_atom": 57, "magnetic_order": "none"}, "notes_on_the_results": {"notes": ["Without the coupling, neither edge is a threefold level that lies clear of the other bands, so no split-off energy is given.", "Spins at the valence edge: the band's two branches lie within 1 meV of each other. Near the zone-boundary point k = (0.5, 0, −0.5) they have no splitting that is linear in k, or one with a coefficient under 0.05 eV Å. The fit gives about 0.012, which is too small to be resolved here.", "Spins at the conduction edge: the band's two branches lie within 1 meV of each other. Near the zone-boundary point k = (−0.5, 0.5, 0.5) they part by 2αk, with a linear coefficient α of 0.06 eV Å roughly along [0 1 0], under 0.05 along [3 1 0], and next to nothing at right angles to both. The spins turn the opposite way to k as k goes round the point, in Dresselhaus's pattern. Their component along any one axis makes up at most 80% of their squared length, with each direction of k weighted by its splitting squared. Rashba's pattern makes up 12% of the spins' squared length, with the same weights.", "The remaining notes are on the crystal's structure and ground state.", "The crystal's relaxation moved far from the starting structure."]}, "run_times": {"this_property": ["r²SCAN+SOC single point with band energies (79 atoms, 16 k-points, with a search for the band edges over many further k-points): 61 min on 16 vCPUs (Intel Xeon)."]}}